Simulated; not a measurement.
{"formula": "CaGa2Se4", "space_group": "I422", "property": "point defect", "of": {"defect": "Se vacancy"}, "method": {"name": "DD-RSH-CAM supercell at one k-point, with the atoms held where r²SCAN+rVV10 left them after a search in PBEsol, and corrected for its size", "program": "VASP 6.6.1, with our DFT code for the band gap and the permittivities, and pydefect 0.10.1 for the correction", "known_error": "Seven anion vacancies' levels were 0.2 eV from measured ones on average."}, "notes": ["Charges from +2 to −2 were calculated, in a supercell of 56 atoms whose images lie 12.3 Å apart. There, at one mean-value k-point, away from Γ, VASP relaxed 14 defect structures with PBEsol, and then, with r²SCAN+rVV10, the best at each charge that the defect held. A relaxation stops, often at its first step in the second functional, once it is predicted to gain under 4 meV more in the first or 8 meV in the second, and that gain is counted. One that runs out of steps may have up to 50 meV left. The size correction (after Kumagai and Oba) uses a static permittivity of 11.6 to 18.2 by axis.", "The remaining notes are on the crystal's structure and ground state.", "The gap in r²SCAN+rVV10 is typically 20 to 30% too narrow, by our tests."], "structure": {"cell": {"a": 7.487, "c": 6.196}, "sites": [["Ca", "2a", 0, 0, 0], ["Ga", "4c", 0, 0.5, 0], ["Se", "8j", 0.1749, 0.6749, 0.25]], "relaxed_in": "r²SCAN+rVV10", "starting_structure": "a calculated one from the Alexandria database"}, "values": {"host_band_gap_eV": 3.12, "stable_charges": [2, 0, -2], "further_charges_may_be_stable": true, "transition_levels": [{"charges": "+2/0", "above_valence_band_eV": 1.31, "below_conduction_band_eV": 1.81}, {"charges": "0/-2", "above_valence_band_eV": 2.54, "below_conduction_band_eV": 0.58}]}, "ground_state": {"method": "r²SCAN+rVV10", "program": "our DFT code", "energy_above_hull_meV_per_atom": 34, "magnetic_order": "none"}, "notes_on_the_results": {"notes": ["VASP then ran DD-RSH-CAM on five of the defect's structures and on the perfect cell, with the atoms held. Those are the states that were stable in r²SCAN or might become so, and the hybrid hasn't tested any other charge. The valence-band top is the perfect cell's highest level, moved by r²SCAN's step from its k-point to the true top, and the gap of 3.1 eV is DD-RSH-CAM's by our DFT code. DD-RSH-CAM's share of exact exchange falls from 100% at short range to 16% at long range, which is the inverse of the crystal's electronic permittivity, and is half way between at 0.4 Å.", "As the Fermi level rises through the gap, the defect's charge goes from +2 to 0, then −2. (+2/0) lies 1.31 eV above the valence-band top and 1.81 eV below the conduction-band bottom. It takes more than one electron at once (negative U), and there the charge +1 lies 0.22 eV higher. (0/−2) lies 2.54 eV above the valence-band top and 0.58 eV below the conduction-band bottom. It takes more than one electron at once, but there the charge −1 lies 0.04 eV higher, so near that a negative U isn't shown.", "Counting from the valence-band top, the study from r²SCAN+rVV10's energies, in HSE06's gap of 2.6 eV, has (+2/0) at 0.86 eV; (0/−2) at 2.10 eV. That puts (+2/0) 1.76 eV and (0/−2) 0.53 eV below HSE06's conduction-band bottom.", "At a charge of +2, its 2 nearest Ga (at first 2.41 Å away) move about 0.9 Å outwards. At a charge of 0, its 2 nearest Ga (at first 2.41 Å away) move about 0.25 Å inwards. At a charge of −2, its 2 nearest Ga (at first 2.41 Å away) move about 0.55 Å inwards.", "The remaining notes are on the crystal's structure and ground state.", "The crystal lies 34 meV per atom above another structure of this formula, a measured one (COD 1537523) in space group Fddd."]}, "run_times": {"this_property": ["Our DFT code, r²SCAN DFPT permittivity and Born charges with their ground state (7 atoms, 5×5×5 k-mesh, further k-points of its own for the field's response): 17 s on 16 vCPUs (Intel Xeon).", "Our DFT code, RPA@r²SCAN dielectric matrix at one q-point with its ground state (7 atoms, 4 k-points, 724 empty bands, 150 eV screening cutoff): 21 s on 16 vCPUs (Intel Xeon).", "Our DFT code, DD-RSH-CAM single point (7 atoms, 45 k-points): 21 s on 16 vCPUs (Intel Xeon).", "Our DFT code, DD-RSH-CAM's screened stand-in single point with band energies (7 atoms, 45 k-points, bands at 6 k-points): 63 s on 16 vCPUs (Intel Xeon).", "Our DFT code, r²SCAN single point, 2 runs (7 atoms): 6 s (45 k-points) and 11 s (6×6×6 k-mesh) on 4 vCPUs (AMD EPYC).", "Our DFT code, r²SCAN single point with band energies, 4 runs (7 atoms): from 4 s (5×5×5 k-mesh, bands at 4 k-points) to 14 s (45 k-points, bands at 61 k-points) on 4 vCPUs (AMD EPYC), summing to 35 s.", "Our DFT code, HSE06 single point with band energies (7 atoms, 45 k-points, bands at 6 k-points): 69 s on 16 vCPUs (Intel Xeon).", "Our DFT code, r²SCAN DFPT Γ-point phonons, permittivity and Born charges with their ground state (7 atoms, 5×5×5 k-mesh, further k-points of its own for the field's response): 53 s on 16 vCPUs (Intel Xeon).", "pydefect, finite-size charge corrections, 18 runs: 2 to 3 s each on 4 vCPUs (AMD EPYC), summing to 49 s.", "Its runs, timed or not, include those on the perfect crystal, and the semilocal search for the defect's structures."]}}